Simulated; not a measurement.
{"formula": "Mn2FeWO6", "space_group": "P1", "property": "piezoelectric response", "method": {"name": "r²SCAN+U (U = 1.7 eV on Mn, 2.5 eV on Fe and 3 eV on W), from the Berry phases and stresses of strained cells, the Born charges and the vibrations at Γ, at 0 K, with those charges from Berry phases, and with the electronic permittivity in HSE06, in its magnetic order", "program": "dft", "known_error": "In our tests of r²SCAN on three crystals like wurtzite, d₃₃ was 2 to 20% from the measured one, and a soft crystal's coefficients, or those whose electrons' and atoms' parts largely cancel, can be much further off; none of those tests was on a magnet."}, "notes": ["Perturbation theory here doesn't take r²SCAN with spin, so the electronic permittivity, on which k² and g rest in part, is HSE06's. In our tests HSE06's electronic permittivity was 5% below the measured one in MnO, and 7 to 25% below PBEsol+U's in four oxides.", "The coefficients are the independent ones of one domain, in Voigt's notation, with x along a and y in the plane of a and b. e is for a held strain, and d for a free crystal.", "The values leave out spin–orbit coupling.", "The remaining notes are on the crystal's structure and ground state.", "In our tests on oxides, the gap in r²SCAN with a U missed measured ones by 0.5 eV on average, and was about as often too wide as too narrow.", "With spin–orbit coupling a gap in r²SCAN+U is usually too narrow, so it needn't be nearer the real one than the gap without.", "r²SCAN+U can choose the wrong magnetic order, or give one to a crystal that really has none.", "With a U, an order of the d orbitals can distort a crystal far more than it really does."], "caution": "The crystal's structure or ground state is in some doubt; see the notes after the results.", "structure": {"cell": {"a": 5.286, "b": 5.292, "c": 5.53, "alpha": 117.43, "beta": 91.47, "gamma": 119.3}, "sites": [["Mn", "1a", 0, 0, 0], ["Mn", "1a", 0.4925, 0.9879, 0.4834], ["Fe", "1a", 0.7721, 0.546, 0.3276], ["W", "1a", 0.2813, 0.5623, 0.8448], ["O", "1a", 0.0815, 0.7247, 0.1225], ["O", "1a", 0.1635, 0.7041, 0.6335], ["O", "1a", 0.399, 0.4705, 0.1296], ["O", "1a", 0.5326, 0.4598, 0.6458], ["O", "1a", 0.6447, 0.0334, 0.1155], ["O", "1a", 0.9291, 0.1088, 0.6478]], "relaxed_in": "r²SCAN+U (U = 1.7 eV on Mn, 2.5 eV on Fe and 3 eV on W)", "starting_structure": "a calculated one from the Materials Project"}, "values": {"largest_longitudinal_e_C_per_m2": 1.46, "largest_longitudinal_d_pC_per_N": 9.9, "largest_shear_d_pC_per_N": 19.6, "size_of_hydrostatic_d_pC_per_N": 7.5, "largest_longitudinal_g_mV_m_per_N": 46.3, "largest_thickness_coupling_k2_percent": 3.9, "largest_shear_thickness_coupling_k2_percent": 7.3, "largest_clamped_film_e31f_C_per_m2": 1.26, "largest_harvesting_figure_GPa": 7.9, "e_C_per_m2": {"e11": -0.22, "e12": 0.58, "e13": -0.02, "e14": 0.63, "e15": -0.5, "e16": 0.35, "e21": 0.43, "e22": -0.19, "e23": 0.22, "e24": -0.43, "e25": -0.15, "e26": 0.27, "e31": -0.7, "e32": -0.87, "e33": -1.29, "e34": -0.13, "e35": -0.15, "e36": 0.1}, "d_pC_per_N": {"d11": -3.7, "d12": 5.3, "d13": 0.5, "d14": 15.1, "d15": -8.5, "d16": 8.8, "d21": 3.4, "d22": -3.5, "d23": 1.2, "d24": -10.4, "d25": -5.4, "d26": 3.7, "d31": 1.1, "d32": -1.9, "d33": -6.3, "d34": -3.9, "d35": -1.8, "d36": 0.7}}, "ground_state": {"method": "r²SCAN+U", "program": "dft", "energy_above_hull_meV_per_atom": 33, "magnetic_order": "antiferromagnetic"}, "notes_on_the_results": {"notes": ["Elastic constants, with the atoms free and no field: C₁₁ = 263, C₁₂ = 141, C₁₃ = 110, C₂₂ = 229, C₂₃ = 96.8, C₃₃ = 194, C₄₄ = 45.0, C₅₅ = 52.9 and C₆₆ = 61.1 GPa, among others.", "The longitudinal e is largest in size along (x, y, z) = (0.53, −0.27, 0.80), at −1.46 C/m². Of that, 0.00 comes from the electrons with the atoms held, and −1.46 from the atoms' shifts.", "A plate's most nearly longitudinal thickness vibration has a coupling k² of up to 3.9%, with the plate's normal along (x, y, z) = (0.51, −0.29, 0.81). Along it, the static permittivity with the cell held is 24.8, and the stiffness against stretching is 234 GPa. A shear thickness vibration's k² is up to 7.3%, with the normal along (x, y, z) = (−0.68, 0.71, 0.20). Its motion is along (x, y, z) = (0.56, 0.38, 0.73), with an e of 0.86 C/m² in size and a stiffness at zero field of 48.1 GPa. The static permittivity along that normal is 22.0.", "In a film that its substrate holds in the plane, the transverse coefficient e₃₁,f, which is the charge on its faces for a stretch in the plane, is up to 1.26 C/m² in size, with the film's normal along (x, y, z) = (−0.96, 0.29, 0.00). With that normal, e₃₁,f is −1.26 C/m² for a stretch along (x, y, z) = (0.26, 0.84, 0.47), against +0.07 for one across that. Of the −1.26, −0.11 comes from the electrons with the atoms held, and −1.15 from the atoms' shifts, to which the vibration at 357 cm⁻¹ (82% O and 14% Mn, by kinetic energy) gives −0.80. The harvesting figure e₃₁,f²/ε is up to 7.9 GPa, with the normal along (x, y, z) = (−0.96, 0.28, 0.00), where the film's relative permittivity is 22.7.", "In size, the largest longitudinal d is 9.9 pC/N, along (x, y, z) = (−0.23, 0.75, 0.62). The largest voltage coefficient g of a plate with electrodes on its faces, which is d over the free crystal's permittivity, both along its normal, is 46.3 mV m/N, along (x, y, z) = (−0.20, 0.82, 0.53). The largest shear coefficient of any cut is 19.6 pC/N in size, with the field along (x, y, z) = (−0.70, 0.66, 0.26), and the shear in a plane that contains the field. The hydrostatic coefficient, which is the polarisation that an equal pressure on all sides gives, is 7.5 pC/N in size.", "For comparison, the crystal was relaxed again and calculated wholly in PBEsol, with a U of 3.5 eV on Fe, 3.9 eV on Mn and 6.2 eV on W. Its volume there is 0.3% smaller. That gives a largest longitudinal e of 1.39 C/m² and d of 10.7 pC/N. That relaxation, and any run in PBEsol with phonons or Berry phases, count in this record's times, but not in its values.", "The remaining notes are on the crystal's structure and ground state.", "The crystal's relaxation began in space group R3 with 10 atoms in the primitive cell, and didn't keep that symmetry.", "The lowest calculated mixture of competing phases rests on the fitted energy of Fe, with which that metal's compounds are usually off by 0.1 eV for each of its atoms, and seldom by over 0.3. Alloys and other metal-rich compounds of Fe are left out in r²SCAN+U, and one of them might lower the mixture."]}, "run_times": {"this_property": ["r²SCAN+U finite-difference Γ-point phonons with their ground state (20 atoms, 75 k-points, spin-polarised): 1.9 h on 16 vCPUs (AMD EPYC).", "r²SCAN+U single point with Berry-phase polarisation, 74 runs (20 atoms, spin-polarised): from 2.1 min to 6.7 min (both of those: 108 k-points) on 16 vCPUs, summing to 4.2 h.", "HSE06 single point (20 atoms, 24 k-points, spin-polarised): 10 min on 16 vCPUs (AMD EPYC).", "HSE06 DFPT permittivity and Born charges with their ground state (20 atoms, 24 k-points, spin-polarised): 53 min on 32 vCPUs (AMD EPYC).", "PBEsol+U single point, 3 runs (20 atoms, spin-polarised): from 13 s (60 k-points) to 34 s (196 k-points) on 16 vCPUs (AMD EPYC), summing to 63 s.", "PBEsol+U single point, 2 runs (20 atoms, 24 k-points, spin-polarised, light settings): 12 to 19 s each on 4 vCPUs (AMD EPYC).", "PBEsol+U search for the lowest filling of the orbitals, 2 runs (20 atoms, 12 k-points, spin-polarised, light settings): 9 to 47 s each on 4 vCPUs (AMD EPYC).", "PBEsol+U relaxation (20 atoms, 60 k-points, spin-polarised, 6 steps): 26 s on 16 vCPUs (AMD EPYC).", "PBEsol+U single point with band energies, 2 runs (20 atoms, 196 k-points, spin-polarised): 36 s (bands at 37 k-points) and 52 s (bands at 134 k-points) on 16 vCPUs (AMD EPYC).", "PBEsol+U DFPT Γ-point phonons, permittivity and Born charges with their ground state (20 atoms, 75 k-points, 144-point k-mesh for the field's response in a reduced basis, spin-polarised): 1.7 h on 16 vCPUs (AMD EPYC).", "PBEsol+U single point with Berry-phase polarisation, 13 runs (20 atoms, 196 k-points, spin-polarised): 2.3 to 3.5 min each on 16 vCPUs (AMD EPYC), summing to 36 min.", "Together these used 165 vCPU-hours."]}}